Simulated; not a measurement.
{"formula": "C9H4ClErN2O8", "space_group": "P-1", "property": "band gap", "method": {"name": "HSE06, without phonons or spin–orbit coupling", "program": "our DFT code", "known_error": "In our tests on six semiconductors with 4f electrons in the core, HSE06's gap was narrower than the measured one, mostly an edge of absorption, by 0.35 eV on average and by up to 0.6."}, "notes": ["Real 4f levels can lie within the gap, and absorb light below it.", "Coordinates of k are in the reciprocal axes of the conventional cell.", "The remaining notes are on the crystal's structure and ground state.", "Er is calculated as trivalent, with its 4f electrons held in the core, so their moment and levels are left out. Its PAW file is pslibrary's, regenerated with an added f projector that was set by agreement with VASP."], "structure": {"cell": {"a": 6.908, "b": 7.951, "c": 11.172, "alpha": 101.61, "beta": 109.79, "gamma": 96.83}, "sites": [["Er", "2i", 0.1469, 0.3278, 0.0558], ["C", "2i", 0.0932, 1.0034, 0.1911], ["C", "2i", 0.1699, 0.9586, 0.3204], ["C", "2i", 0.2037, 0.0989, 0.4272], ["C", "2i", 0.1986, 0.6384, 0.2364], ["C", "2i", 0.2063, 0.791, 0.339], ["C", "2i", 0.269, 0.073, 0.5532], ["C", "2i", 0.2755, 0.7661, 0.466], ["C", "2i", 0.3038, 0.9062, 0.5697], ["C", "2i", 0.3847, 0.0972, 0.7592], ["O", "2i", 0.0714, 0.0893, 0.9009], ["O", "2i", 0.1278, 0.6314, 0.1112], ["O", "2i", 0.1697, 0.719, 0.9013], ["O", "2i", 0.1914, 0.1419, 0.183], ["O", "2i", 0.1943, 0.5433, 0.7117], ["O", "2i", 0.2607, 0.5052, 0.2672], ["O", "2i", 0.2908, 0.4527, 0.9104], ["O", "2i", 0.5, 0.6982, 0.8936], ["N", "2i", 0.3198, 0.1895, 0.6736], ["N", "2i", 0.3758, 0.9265, 0.7032], ["H", "2i", 0.1813, 0.2267, 0.4118], ["H", "2i", 0.3103, 0.6408, 0.48], ["H", "2i", 0.4452, 0.8419, 0.7516], ["H", "2i", 0.4402, 0.1471, 0.8648], ["Cl", "2i", 0.2837, 0.5985, 0.8504]], "relaxed_in": "r²SCAN+rVV10", "starting_structure": "a measured one from the Crystallography Open Database"}, "values": {"band_gap_eV": 3.89, "gap_type": "direct", "valence_top_at": "zone-boundary point k = (0, 0.5, 0)", "conduction_bottom_at": "zone-boundary point k = (0, 0.5, 0)", "least_direct_gap_eV": 3.89}, "ground_state": {"method": "r²SCAN+rVV10", "program": "our DFT code", "energy_above_hull_meV_per_atom": 513, "band_gap_eV": 3.2, "magnetic_order_without_4f_moments": "none"}, "run_times": {"this_property": ["Our DFT code, HSE06 single point with band energies (50 atoms, 12 k-points, bands at 6 k-points): 8.3 min on 16 vCPUs (AMD EPYC)."]}}